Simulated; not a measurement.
{"formula": "Fe3Co", "space_group": "R-3m", "property": "magnetic ground state among collinear orders", "method": {"name": "r²SCAN", "program": "dft", "known_error": "On metals of V to Ni other than oxides and halides in our tests, it told rightly whether a magnet has a net moment or is an antiferromagnet in 82 of 96, made strong magnets' net moments 14% too large on average, and gave moments to 13 of 22 that have no magnetic order. Its competing phases and elements may have used one too. Put on one zero, their energies agreed within 0.13 meV per atom in nine of ten, but about one magnetic run in fifty ended in another state."}, "notes": ["The moments are spins alone, and a site's is that within a sphere whose radius is about 0.4 of its atom's shortest bond.", "Moments that are too large can reverse the polarisation's sign, as they do in iron.", "r²SCAN puts the magnetic metals Cr, Fe and Co too low in energy beside many of their compounds, so one that has been made can seem unstable, most of all where that element is among its competing phases.", "In our tests r²SCAN made most magnetic metals' net moments too large, a few by over half. A weak moment can be several times too large, and even a large one may not be real."], "caution": "Some of these results are doubtful; see the notes after them.", "structure": {"cell": {"a": 8.02, "c": 2.472}, "sites": [["Fe", "9d", 0.5, 0, 0.5], ["Co", "3b", 0, 0, 0.5]], "relaxed_in": "r²SCAN", "starting_structure": "a calculated one from the Alexandria database"}, "values": {"magnetic_order": "ferromagnetic", "kind_of_order_is_decided_in_this_method": true, "net_moment_μB_per_formula_unit": 9.81, "magnetisation_T": 2.49, "site_moments_μB": {"Fe": 2.8, "Co": 1.99}, "spin_polarisation_at_fermi_level_percent": -20, "list_of_orders": [{"order": "parallel spins", "energy_meV_per_magnetic_atom": 0}, {"order": "spins opposed in 1/3 of the Co–Fe pairs at 2.46 Å, 2/9 of the Fe–Fe pairs at 2.46 Å and 2/3 at 4.01 Å", "energy_meV_per_magnetic_atom": 234}, {"order": "spins opposed in 1/3 of the Co–Fe pairs at 2.46 Å, 4/9 of the Fe–Fe pairs at 2.46 Å and 2/3 at 4.01 Å", "energy_meV_per_magnetic_atom": 343}]}, "measured": ["Measured on Fe3Co (phase not stated): saturation magnetisation 2.504 T (298 K).", "Measured on Fe3Co (phase not stated): saturation moment per atom 2.5 μB (approximate peak value of Fe-Co alloys near this composition).", "Measured on Fe0.75Co0.25 (alloy, Im-3m): saturation moment per atom 2.45 μB (magnetization)."], "ground_state": {"method": "r²SCAN", "program": "dft", "energy_above_hull_meV_per_atom": 29}, "notes_on_the_results": {"notes": ["By their coarse meshes of k-points, the list's energies can be several meV off.", "The polarisation is averaged over about 0.1 eV, and is negative since it favours the minority spin.", "Another structure of this formula, one from the Materials Project in space group P4/mmm, lies 23 meV per atom below the crystal.", "This is the lowest state found from 11 collinear starts. The list's distances and energies, per Fe or Co atom, are from rougher runs with fewer k-points, on the structure relaxed from parallel spins. With the two compared states relaxed and with the full k-points, the best other state lies 219 meV per Fe or Co atom higher. The list leaves out further states, from +382 up."]}}